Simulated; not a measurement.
{"formula": "ScPO4", "space_group": "I4_1/amd", "property": "band gap", "method": {"name": "HSE06, without phonons or spin–orbit coupling, but for the values that name the coupling", "program": "dft"}, "notes": ["HSE06's band edges were sought on its k-mesh, at points where the ground state's bands lie at or near their edges, and where its own levels pointed to a narrower gap. So a place that symmetry doesn't fix is usually taken from those bands, and is only rough.", "Coordinates of k are in the reciprocal axes of the conventional cell."], "structure": {"origin_choice": 2, "cell": {"a": 6.591, "c": 5.793}, "sites": [["Sc", "4a", 0, 0.75, 0.125], ["P", "4b", 0, 0.25, 0.375], ["O", "16h", 0, 0.0698, 0.2066]], "relaxed_in": "r²SCAN", "starting_structure": "a measured one from the Crystallography Open Database"}, "values": {"band_gap_eV": 6.7, "gap_type": "indirect", "valence_top_at": "Γ", "conduction_bottom_at": "near k = (0.57, 0.43, 0.43)", "least_direct_gap_eV": 6.99, "least_direct_gap_at": "Γ", "band_gap_with_spin_orbit_eV": 6.7}, "measured": ["The measured optical gap is 7.5 eV, at the first exciton peak, at an unstated temperature, by luminescence excitation spectroscopy, on a powder, taken here to be of the form with space group I4_1/amd (Spassky et al., Materials, 2022).", "Another published value of the optical gap is 7 eV, at an unstated temperature, from the optical absorption edge, on a single crystal, taken here to be of the form with space group I4_1/amd (Trukhin and Boatner, Materials Science Forum, 1997).", "A measured optical gap includes the effect of vibrations, which usually narrow it, by as much as 1 eV in the widest gaps. The exciton's binding lowers it too, and only some calculations include that. It can lie above a calculated one where the gap is indirect or forbidden, or where it is read from a Tauc plot, which depends on the kind of transition that is assumed.", "Measured: band gap 7.2 eV.", "Measured: optical gap 7.0 eV (single crystal, excitonic).", "Measured: optical gap 7.5 eV (powder, exciton peak in VUV luminescence excitation spectrum)."], "ground_state": {"method": "r²SCAN", "program": "dft", "energy_above_hull_meV_per_atom": 0, "band_gap_eV": 5.19, "magnetic_order": "none"}, "notes_on_the_results": {"notes": ["Spin–orbit coupling doesn't change the gap in r²SCAN on this structure, and so is taken not to change HSE06's."], "on_the_method": {"known_error": "In our tests on 19 crystals other than halides to which it gave over 6 eV, HSE06 missed the measured gap, mostly an edge of absorption, by 0.65 eV on average, and was usually too narrow."}}, "run_times": {"this_property": ["HSE06 single point with band energies (12 atoms, 45 k-points, bands at 3 k-points): 14 s on 16 vCPUs (AMD EPYC).", "r²SCAN+SOC single point with band energies (12 atoms, 72 k-points, with a search for the band edges): 46 s on 16 vCPUs (AMD EPYC).", "Together these used 16 vCPU-minutes.", "Of these, the runs added for a study of the band edges with spin–orbit coupling used 12 vCPU-minutes."]}}